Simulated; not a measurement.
{"formula": "Tl2TeI6", "space_group": "P2_1/c", "property": "relaxed structure and ground state", "method": {"name": "SCAN", "program": "VASP 6.6.1", "in_general": "The crystal is relaxed with density functional theory in VASP, a plane-wave PAW code, using SCAN, a meta-GGA functional, with spin. DFT starts from a learned potential's guess (PET-MAD or PET-OMat) where that lies near the starting structure, and from the starting structure too where the guess goes far. A few collinear magnetic orders are tried wherever a moment survives, and the relaxation keeps the starting symmetry unless such an order lowers it. All this is at 0 K, for perfectly ordered crystals, without zero-point energy, spin–orbit coupling, a Hubbard U or long-range dispersion forces. VASP gives the energies, forces and stresses, and our own optimiser moves the atoms and the cell, with the stress corrected for the finite cutoff.", "caveats": ["Spin–orbit coupling, which is left out, may narrow this gap. In our tests on 202 insulators with thallium, pooled over methods from PBE and r²SCAN to hybrids and G₀W₀, it took 0.15 eV off the gap in the median, and up to 1.0."]}, "structure": {"cell": {"a": 7.846, "b": 8.446, "c": 13.672, "beta": 124.35}, "sites": [["Tl", "4e", 0.2843, 0.0961, 0.7544], ["Te", "2a", 0, 0, 0], ["I", "4e", 0.1608, 0.0084, 0.2545], ["I", "4e", 0.2286, 0.7003, 0.0411], ["I", "4e", 0.3565, 0.1904, 0.0466]], "relaxed_in": "SCAN", "starting_structure": "a measured one from the Crystallography Open Database", "before_relaxation": {"space_group": "P2_1/c", "cell": {"a": 7.765, "b": 8.174, "c": 13.756, "beta": 124.2}, "sites": [["Tl", "4e", 0.2902, 0.0815, 0.7551], ["Te", "2a", 0, 0, 0], ["I", "4e", 0.1817, 0.0024, 0.2526], ["I", "4e", 0.2366, 0.7084, 0.025], ["I", "4e", 0.3555, 0.1926, 0.0439]]}}, "values": {"volume_Å3_per_atom": 41.56, "density_g_per_cm3": 5.76, "formation_energy_eV_per_atom": -0.41, "band_gap_eV": 1.76, "least_direct_gap_eV": 1.88, "magnetic_order": "none"}, "measured": ["Measured at an unlisted temperature: a = 7.765 Å, b = 8.174 Å, c = 13.756 Å and β = 124.20° (Journal of Alloys and Compounds 367, 115, 2004; COD 1533514). The relaxed volume is 3.6% larger. In the measured cell, the relaxed fractional coordinates put every atom within 0.27 Å of its measured place."], "notes_on_the_results": {"notes": ["Relaxed Tl₂TeI₆: space group P2_1/c, 18 atoms in the primitive cell, 41.56 Å³ per atom, 5.76 g/cm³", "Neighbours: Tl has 8 I at 3.48 to 3.87 Å [1 more I at 4.51 Å]. Te has 6 I (2 at 2.96 and 4 at 2.97 Å) [TeI₆ octahedron]. I1 has 1 Te at 2.96 Å and 2 Tl at 3.48 and 3.54 Å. I2 has 1 Te at 2.97 Å and 3 Tl (1 at 3.65, 1 at 3.68 and 1 at 3.87 Å). I3 has 1 Te at 2.97 Å and 3 Tl (1 at 3.54, 1 at 3.67 and 1 at 3.79 Å).", "DFT ends in this structure both from the starting structure and from a learned potential's guess.", "Formation energy: −0.410 eV per atom, from hcp Tl (space group P6_3/mmc), trigonal Te (space group P3_121) and solid I₂ (space group Cmce).", "Magnetism: no moments survive from a start with parallel spins.", "Band gap (SCAN): 1.76 eV, indirect, from a point near k = (0.06, 0.21, −0.17) to the zone-boundary point k = (0.5, 0, 0). The least direct gap is 1.88 eV, at the zone-boundary point k = (0.5, 0, 0). Spin–orbit coupling, which is left out, may narrow this gap. In our tests on 202 insulators with thallium, pooled over methods from PBE and r²SCAN to hybrids and G₀W₀, it took 0.15 eV off the gap in the median, and up to 1.0. Here k is in the reciprocal axes of the conventional cell."]}, "run_times": {"this_calculation": ["VASP, SCAN single point, 2 runs (18 atoms, 8 k-points, spin-polarised, light settings): 9.1 to 9.7 min each on 4 vCPUs (Intel Xeon).", "The learned potential PET-OMat, finite-difference Hessian to precondition DFT's relaxation, 4 runs (18 atoms): 9 to 12 s each on 4 vCPUs (AMD EPYC), summing to 41 s.", "VASP, SCAN relaxation, 4 runs (18 atoms): from 14 min (4 k-points, 9 steps) to 22 min (8 k-points, 9 steps) on 16 vCPUs (AMD EPYC), summing to 66 min.", "VASP, SCAN single point with band energies (18 atoms, 18 k-points, bands at 106 k-points): 30 min on 16 vCPUs (AMD EPYC).", "Together these used 27 vCPU-hours."]}}